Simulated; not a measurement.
{"formula": "KBr2F", "space_group": "P4/mmm", "property": "relaxed structure and formation energy", "method": {"name": "r²SCAN+rVV10", "program": "dft"}, "notes": ["A learned potential took the relaxation's first steps, and DFT finished it. No distortion of lower symmetry was looked for, except any that an order of spins or orbitals brings, so the crystal may be unstable against one.", "The hull is built from a list of measured and predicted phases of these elements, in the same method. Most of those were relaxed by a learned potential and then loosely by DFT, which in a few left the potential's cell as it was.", "The formation energy is relative to bcc K, solid Br₂ and F₂ molecules.", "Our list of phases has no other structure of this formula, so none was compared.", "The gap of a halide in r²SCAN+rVV10 is typically 25 to 35% too narrow, by our tests."], "structure": {"cell": {"a": 3.808, "c": 7.314}, "sites": [["K", "1a", 0, 0, 0], ["Br", "2h", 0.5, 0.5, 0.3393], ["F", "1c", 0.5, 0.5, 0]], "relaxed_in": "r²SCAN+rVV10", "before_relaxation": {"source": "a calculated one, made by putting other elements into a structure from the Materials Project or the Crystallography Open Database and relaxing it with the learned potential PET-OMat", "space_group": "P4/mmm", "cell": {"a": 3.958, "c": 7.381}, "sites": [["K", "1a", 0, 0, 0], ["Br", "2h", 0.5, 0.5, 0.3391], ["F", "1c", 0.5, 0.5, 0]]}}, "values": {"formation_energy_eV_per_atom": -1.463, "energy_above_hull_meV_per_atom": 25, "cohesive_energy_eV_per_atom": 2.66, "band_gap_eV": 1.51, "gap_is_direct": false, "least_direct_gap_eV": 1.67, "density_g_per_cm3": 3.41, "volume_Å3_per_atom": 26.51, "magnetic_order": "none", "dimensions_of_bonding": 3, "is_polar": false, "nearest_neighbours_Å": {"Br–Br": 2.35, "Br–F": 2.48, "K–F": 2.69}, "neighbours": {"K": "4 F at 2.69 Å [KF₄ square]", "Br": "1 Br at 2.35 Å and 1 F at 2.48 Å (Br–Br–F 180°)", "F": "2 Br at 2.48 Å and 4 K at 2.69 Å"}, "shortest_distances_of_other_pairs_Å": {"K–K": 3.81}, "lowest_mixture_of_other_formulas": [{"formula": "KBrF", "space_group": "I4/mmm", "share_of_atoms": 0.75, "formation_energy_eV_per_atom": -1.985, "structure_is_by_analogy": true}, {"formula": "Br2", "share_of_atoms": 0.25}], "energy_above_that_mixture_meV_per_atom": 25}, "notes_on_the_results": {"notes": ["The relaxed crystal is itself among the listed phases, one built by analogy with a form of CsBr₂F.", "No moments survive from a start with parallel spins.", "The band gap is indirect, from R to Z. The least direct gap lies at Z."], "on_the_method": {"known_error": "On compounds with a large volume per atom in our tests, it missed measured formation enthalpies by 0.06 eV per atom and volumes by 1.7% on average. Its competing phases and elements may have used any of our builds. Put on one zero, their energies agreed within 0.13 meV per atom in nine of ten, but about one magnetic run in fifty ended in another state."}}, "run_times": {"relaxation_and_ground_state": ["r²SCAN+rVV10 single point, 2 runs (4 atoms): 3 s (384 k-points) and 4 s (72 k-points, spin-polarised) on 4 vCPUs (AMD EPYC).", "r²SCAN+rVV10 relaxation (4 atoms, 72 k-points, 7 steps): 12 s on 4 vCPUs (Intel Xeon).", "r²SCAN+rVV10 single point with band energies, 3 runs (4 atoms, 100 k-points): from 3 s (bands at 9 k-points) to 10 s (bands at 80 k-points) on 4 vCPUs, summing to 17 s.", "Together these used 2.4 vCPU-minutes."]}}